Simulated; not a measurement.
{"property": "core-level binding energies and their shifts (XPS)", "surface": "bare TiN(100)", "species": "What this step leaves on the surface.", "step": "Dissociative adsorption, on bare TiN(100): AlEt₃ monomer dissociates at its bond to Et", "equation": "AlEt₃ → AlEt₂* + Et*", "notation": "A star marks what is bound to the surface. Et is ethyl. AlEt₃ arrives as a monomer. Such compounds can form dimers or chains, and the energies leave out what it takes to part those.", "molecules": ["AlEt₃, triethylaluminium"], "structure_from": "r²SCAN+rVV10 in our DFT code relaxed it, after a search with a learned potential. In that functional the step's energy is -1.37 eV, where a negative one is downhill. That doesn't show that the step occurs, and the product may have lower forms.", "series": ["Core levels after a step on several surfaces: AlEt₃ monomer dissociates at its bond to Et, changing the surface", "Core levels after a step on bare TiN(100): MEt₃ dissociates at its bond to Et, changing the central atom M", "Core levels after a step on bare TiN(100): AlL₃ dissociates at its bond to L, changing the ligand L"], "slab": "The slab was cut from the bulk crystal, with 4 atomic layers. The lowest 2 are held at the bulk's places. Here its cell has 52 Ti, 52 N, Al, 6 C and 15 H in all, on 1.16 nm², which makes 0.86 of the added species per nm².", "definition": "A binding energy is the energy that takes one electron out of that atom's core shell, with the other electrons relaxed and the nuclei held, as in the main line of an X-ray photoelectron spectrum (XPS). It counts from the Fermi level. For a shift from a gas, the clean face's work function is added. A shift is this line less the other, so that a positive one is a higher binding energy. Its initial-state part is the change in the depth of the shell's Kohn–Sham level without a hole, and its final-state part is the rest, which is negative where the hole is better screened. Satellites, multiplets and vibrations are left out.", "method": "Plane-wave PAW DFT in VASP 6.6.1, in r²SCAN, RPBE and PBEsol, all on that one structure, with a cutoff of 450 eV, real-space projectors, Gaussian smearing of 0.15 eV, a Γ-centred 3×3 mesh, and the Coulomb kernel cut off across the vacuum. The PAW files are Ti_sv, N_GW, Al_GW, C and H. Each energy is the difference of two self-consistent total energies, with and without the hole (ΔSCF). The hole is spherical and has no spin, and the rest of the core is frozen. The runs have no spin. The electron goes to the Fermi level. Our own classical correction, for a charge and its mirror image with the calculated dipole, takes out the repulsion of the hole's periodic images. Charges are Bader's, from critic2, and count the hole's own. They're only a rough guide to a shift, since a hole makes its atom's basin swell, and the border between two atoms of one element moves easily. So a species' gain of Bader electrons overstates what the hole draws from the slab, most of all where its atom is bonded to the surface. A bond here is a distance within about 0.4 Å of the sum of two covalent radii. For H that is 0.3 Å, so a line's fragment may be named without an H that bridges to the surface.", "scale": "The calculation gives only differences, so each functional is made to match one measured line of each element, which no shift depends on: Al 2p3/2 at 72.7 eV from the Fermi level in aluminium (as given by Preobrajenski et al., 2021); C 1s at 290.84 eV in CH4 gas (as given by Wang and Chong, 2025); Ti 2p3/2 at 453.8 eV from the Fermi level in titanium (as given by the X-Ray Data Booklet); N 1s at 405.52 eV in NH3 gas (as given by Jana and Herbert, 2023).", "known_errors": "Our lab check was on faces of metals, clean and with atoms or small molecules. r²SCAN missed 19 measured shifts of the substrate's own top atoms by 0.07 eV on average, or 20% of their mean size (RPBE by 0.06 eV and PBEsol by 0.06 eV), and by 0.1 at most, and had the right sign in 15 of the 15 of 0.2 eV or more. It missed 34 binding energies by 0.20 eV on average, or 0.05% (RPBE by 0.26 eV and PBEsol by 0.27 eV), and by 0.7 at most. In a change of those from one species or surface to another it missed by 0.29 eV, or 23% of the changes' mean size. That met our own marks. It had no case like this one, with such a species on this sort of substrate, so these values' errors may be larger. The scale of Al and Ti is set in a metallic crystal, and carries over to other materials less well. On such scales r²SCAN's binding energies of gases were off from measurements by -0.1 to +0.1 eV for Sn, -1.2 to -0.3 eV for Ti, -1.1 to -0.3 eV for Cr, +0.3 to +0.4 eV for Fe and +0.2 to +0.9 eV for Co (at most 0.3%), and no other element was tested. A distance between such a line and another element's has that error too, and shifts between like compounds should be surer. On the molecules by which we chose the PAW files, r²SCAN's shifts differed on average from those of all-electron PySCF, whose whole core relaxes, by 0.15 eV for Al (6%; 6 molecules; 0.09 eV in the final-state part alone), 0.05 eV for C (1%; 10 molecules; 0.03 eV in the final-state part alone), 0.09 eV for Ti (3%; 3 molecules; 0.10 eV in the final-state part alone) and 0.04 eV for N (1%; 8 molecules; 0.02 eV in the final-state part alone). In tests on Al, Cu or Ru, a line moved by 0.02 eV on average and 0.07 at most with the holes twice as far apart, at the same coverage (6 holes, in PBEsol); by 0.01 eV on average and 0.02 at most with a finer k-mesh (6 holes, in PBEsol); by 0.04 eV on average and 0.14 at most with a cutoff of 600 eV and exact projectors (6 holes, in r²SCAN). At the top of a tall species the holes' distance moved one by 0.11 eV. No thicker slab of a metal was tested. No shift of a surface species from a free molecule was checked against measurements, and such a one also has the error of the face's vacuum level. The lines are for this coverage, and include the field of the species in the other cells. In three PBEsol tests outside metals, a quarter of the coverage moved a line by 0.14 to 0.37 eV, or 14 to 27% of the species' change to the vacuum level. A line also depends on its structure: bonds 0.02 Å shorter moved one molecule's Hf 4f by 0.22 eV.", "substrate": {"about": "Its own lines are of a hole in a supercell of 128 atoms of the bulk crystal, at the slab's calculated lattice. The scales' crystals have lattices of their own, so even a pure metal's line can differ a little from the one that sets its scale.", "binding_energy_eV": {"Ti 2p3/2": {"r²SCAN": 454.73, "RPBE": 454.75, "PBEsol": 454.76}, "N 1s": {"r²SCAN": 397.22, "RPBE": 397.22, "PBEsol": 397.43}}, "clean_face's_work_function_eV": {"r²SCAN": 2.71, "RPBE": 2.63, "PBEsol": 2.91}, "work_function_with_the_species_in_r²SCAN_eV": 3.26}, "lines": [{"line": "Al 2p3/2", "atom": "Al1", "which_is": "Al in C4H10Al, bonded to 2 C, and to N and Ti of the surface", "atoms_like_it_with_itself": 1, "bond_lengths_ang": {"C": [2.0, 2.01], "surface N": [1.92], "surface Ti": [2.7]}, "height_over_the_clean_face's_outermost_heavy_atom_ang": 1.9, "binding_energy_eV": {"r²SCAN": 72.46, "RPBE": 72.49, "PBEsol": 72.48}, "shifts": [{"from": "free AlEt3's Al bonded to 3 C", "eV": {"r²SCAN": -3.74, "RPBE": -3.73, "PBEsol": -3.49}, "initial-state_part_in_r²SCAN_eV": -0.59, "final-state_part_in_r²SCAN_eV": -3.15}], "in_r²SCAN": {"bader_charge_without_and_with_the_hole_e": [1.84, 1.43], "species'_gain_of_bader_electrons_with_the_hole": 1.08, "correction_for_the_hole's_images_already_included_eV": -0.01}}, {"line": "C 1s", "atom": "C2", "which_is": "C in C2H5, bonded to 2 H and C, and to Ti of the surface", "atoms_like_it_with_itself": 1, "bond_lengths_ang": {"H": [1.1, 1.1], "C": [1.52], "surface Ti": [2.17]}, "height_over_the_clean_face's_outermost_heavy_atom_ang": 2.3, "binding_energy_eV": {"r²SCAN": 283.32, "RPBE": 283.31, "PBEsol": 283.33}, "shifts": [{"from": "free AlEt3's C bonded to 2 H, C and Al", "eV": {"r²SCAN": -3.33, "RPBE": -3.4, "PBEsol": -3.24}, "initial-state_part_in_r²SCAN_eV": -0.98, "final-state_part_in_r²SCAN_eV": -2.35}], "in_r²SCAN": {"bader_charge_without_and_with_the_hole_e": [-0.31, -1.12], "species'_gain_of_bader_electrons_with_the_hole": 0.56, "correction_for_the_hole's_images_already_included_eV": -0.04}}, {"line": "C 1s", "atom": "C3", "which_is": "C in C4H10Al, bonded to 2 H, C and Al", "atoms_like_it_with_itself": 2, "bond_lengths_ang": {"H": [1.1, 1.11], "C": [1.54], "Al": [2.01]}, "height_over_the_clean_face's_outermost_heavy_atom_ang": 2.7, "binding_energy_eV": {"r²SCAN": 284.37, "RPBE": 284.35, "PBEsol": 284.39}, "shifts": [{"from": "free AlEt3's C bonded to 2 H, C and Al", "eV": {"r²SCAN": -2.28, "RPBE": -2.36, "PBEsol": -2.18}, "initial-state_part_in_r²SCAN_eV": -0.07, "final-state_part_in_r²SCAN_eV": -2.21}], "in_r²SCAN": {"bader_charge_without_and_with_the_hole_e": [-0.66, -1.31], "species'_gain_of_bader_electrons_with_the_hole": 0.65, "correction_for_the_hole's_images_already_included_eV": -0.04}}, {"line": "C 1s", "atom": "C4", "which_is": "C in C2H5, bonded to 3 H and C", "atoms_like_it_with_itself": 1, "bond_lengths_ang": {"H": [1.09, 1.1, 1.11], "C": [1.52]}, "height_over_the_clean_face's_outermost_heavy_atom_ang": 2.8, "binding_energy_eV": {"r²SCAN": 285.05, "RPBE": 285.0, "PBEsol": 284.91}, "shifts": [{"from": "free AlEt3's C bonded to 3 H and C", "eV": {"r²SCAN": -2.59, "RPBE": -2.67, "PBEsol": -2.55}, "initial-state_part_in_r²SCAN_eV": -0.51, "final-state_part_in_r²SCAN_eV": -2.08}], "in_r²SCAN": {"bader_charge_without_and_with_the_hole_e": [-0.01, -1.09], "species'_gain_of_bader_electrons_with_the_hole": 0.51, "correction_for_the_hole's_images_already_included_eV": -0.06}}, {"line": "C 1s", "atom": "C5", "which_is": "C in C4H10Al, bonded to 3 H and C", "atoms_like_it_with_itself": 2, "bond_lengths_ang": {"H": [1.09, 1.09, 1.09], "C": [1.54]}, "height_over_the_clean_face's_outermost_heavy_atom_ang": 3.6, "doubt": "With a hole in every cell the work function is under 2 eV, so the species probably draws too many electrons. In one such test, putting the holes twice as far apart cut those by 30%, and the line by 0.11 eV.", "binding_energy_eV": {"r²SCAN": 285.46, "RPBE": 285.42, "PBEsol": 285.36}, "shifts": [{"from": "free AlEt3's C bonded to 3 H and C", "eV": {"r²SCAN": -2.18, "RPBE": -2.26, "PBEsol": -2.1}, "initial-state_part_in_r²SCAN_eV": -0.36, "final-state_part_in_r²SCAN_eV": -1.82}], "in_r²SCAN": {"bader_charge_without_and_with_the_hole_e": [0.05, -1.11], "species'_gain_of_bader_electrons_with_the_hole": 0.67, "range_of_the_like_atoms'_initial-state_shifts_from_this_one_eV": [0.0, 0.1], "correction_for_the_hole's_images_already_included_eV": -0.08}}, {"line": "Ti 2p3/2", "atom": "Ti6", "which_is": "surface Ti bonded to 5 N, and to Al of the species", "atoms_like_it_with_itself": 1, "bond_lengths_ang": {"N": [2.03, 2.05, 2.13, 2.13, 2.24], "species Al": [2.7]}, "height_over_the_clean_face's_outermost_heavy_atom_ang": -0.1, "binding_energy_eV": {"r²SCAN": 454.63, "RPBE": 454.62, "PBEsol": 454.6}, "shifts": [{"from": "the substrate's own line", "eV": {"r²SCAN": -0.09, "RPBE": -0.14, "PBEsol": -0.16}, "initial-state_part_in_r²SCAN_eV": -0.21, "final-state_part_in_r²SCAN_eV": 0.12}], "in_r²SCAN": {"bader_charge_without_and_with_the_hole_e": [1.6, 1.21], "correction_for_the_hole's_images_already_included_eV": 0.0}}, {"line": "N 1s", "atom": "N7", "which_is": "surface N bonded to 5 Ti, and to Al of the species", "atoms_like_it_with_itself": 1, "bond_lengths_ang": {"Ti": [2.11, 2.15, 2.19, 2.19, 2.24], "species Al": [1.92]}, "height_over_the_clean_face's_outermost_heavy_atom_ang": 0.0, "binding_energy_eV": {"r²SCAN": 397.17, "RPBE": 397.16, "PBEsol": 397.38}, "shifts": [{"from": "the substrate's own line", "eV": {"r²SCAN": -0.05, "RPBE": -0.06, "PBEsol": -0.05}, "initial-state_part_in_r²SCAN_eV": -0.1, "final-state_part_in_r²SCAN_eV": 0.05}], "in_r²SCAN": {"bader_charge_without_and_with_the_hole_e": [-2.04, -1.63], "correction_for_the_hole's_images_already_included_eV": 0.0}}, {"line": "Ti 2p3/2", "atom": "Ti8", "which_is": "surface Ti bonded to 5 N, and to C of the species", "atoms_like_it_with_itself": 1, "bond_lengths_ang": {"N": [2.11, 2.11, 2.12, 2.14, 2.27], "species C": [2.17]}, "height_over_the_clean_face's_outermost_heavy_atom_ang": 0.1, "binding_energy_eV": {"r²SCAN": 455.08, "RPBE": 455.0, "PBEsol": 454.96}, "shifts": [{"from": "the substrate's own line", "eV": {"r²SCAN": 0.35, "RPBE": 0.24, "PBEsol": 0.21}, "initial-state_part_in_r²SCAN_eV": 0.28, "final-state_part_in_r²SCAN_eV": 0.07}], "in_r²SCAN": {"bader_charge_without_and_with_the_hole_e": [1.92, 1.54], "correction_for_the_hole's_images_already_included_eV": 0.0}}], "agreement_of_the_functionals": {"shifts_whose_sign_they_agree_on": 6, "shifts_whose_sign_they_disagree_on": 0, "other_shifts_within_0.1_eV_of_zero_in_one_or_more": 2, "their_mean_span": "0.13 eV, or 7% of the shifts' mean size"}, "clean_face's_top_atoms'_binding_energies_in_r²SCAN_eV": ["N bonded to 5 Ti, 0.0 Å deep: 396.83", "Ti bonded to 5 N, 0.2 Å deep: 454.80", "N bonded to 6 Ti, 2.2 Å deep: 397.44", "Ti bonded to 6 N, 2.2 Å deep: 454.55"], "structure": {"about": "In Å, with z along the outward normal. The atoms with lines are numbered, and the rest of the species and the slab's nearest atoms follow.", "cell_ang": [[10.77, 0.0, 0.0], [0.0, 10.77, 0.0], [0.0, 0.0, 21.0]], "atoms": ["Al1 0.00 0.00 0.00", "C2 2.75 6.52 0.39", "C3 1.84 -0.08 0.79", "C4 2.19 5.21 0.92", "C5 2.10 1.13 1.70", "Ti6 -0.41 1.80 -1.97", "N7 0.03 -0.40 -1.87", "Ti8 2.94 6.67 -1.77", "H 2.88 4.38 0.74", "H 1.99 5.22 2.00", "H 1.23 4.96 0.45", "H 2.10 7.36 0.69", "H 3.73 6.73 0.84", "H 1.32 1.22 2.47", "H 3.06 1.07 2.22", "H 2.08 2.06 1.13", "H 2.74 -0.19 0.15", "H 1.88 -1.01 1.38", "C -1.08 -2.35 1.50", "C -1.48 -0.98 0.92", "H -0.81 -3.05 0.70", "H -0.21 -2.26 2.15", "H -1.88 -2.81 2.07", "H -1.81 -0.32 1.74", "H -2.41 -1.10 0.33", "N -0.81 3.79 -1.89", "N -0.39 1.70 -4.02", "Ti 0.03 -0.35 -3.98", "N 2.52 8.73 -1.92", "N 5.00 7.08 -1.91", "N 3.35 4.59 -1.93", "N 1.70 2.13 -1.91", "N -2.48 1.29 -1.91", "N 0.84 6.26 -1.93", "Ti 0.45 -2.51 -2.04", "Ti 2.17 0.05 -2.00", "Ti -2.12 -0.81 -2.01", "N 2.92 6.67 -4.04", "N 4.18 0.46 -1.89", "Ti 1.28 4.20 -2.03", "N -1.64 -2.87 -1.91", "N -4.12 -1.21 -1.88", "Ti -0.80 3.77 -4.07", "Ti -2.89 3.36 -2.04", "Ti -2.44 1.28 -4.05", "Ti 1.67 2.10 -4.04", "Ti 5.41 5.01 -2.05", "Ti 4.60 9.14 -2.04", "N 0.44 -2.44 -4.03"]}, "run_times": ["the ground state of a slab in VASP, in PBEsol and then RPBE and then r²SCAN (126 atoms): 3,224 s on 16 vCPUs (AMD EPYC).", "a core hole of a slab in VASP, in PBEsol and then RPBE and then r²SCAN, 8 runs (126 atoms): 2,182 to 3,349 s each on 16 vCPUs (AMD EPYC, Intel Xeon)."]}